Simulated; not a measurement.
{"formula": "MnPtCu14", "space_group": "Amm2", "property": "magnetic ground state among collinear orders", "method": {"name": "r²SCAN", "program": "dft", "known_error": "On metals of V to Ni other than oxides and halides in our tests, it told rightly whether a magnet has a net moment or is an antiferromagnet in 82 of 96, made strong magnets' net moments 14% too large on average, and gave moments to 13 of 22 that have no magnetic order. Its competing phases and elements may have used any of our builds. Put on one zero, their energies agreed within 0.13 meV per atom in nine of ten, but about one magnetic run in fifty ended in another state."}, "notes": ["The moments are spins alone, and a site's is that within a sphere whose radius is about 0.4 of its atom's shortest bond.", "The values with spin–orbit coupling rest on a further run, with no atom moved and the spins started along c. All the others leave it out.", "Plain r²SCAN's moments in the antiferromagnetic metals that we tested were about right where the measured ones are large, but 1 to 2 μB too high where those are about 2 μB or less. Plain r²SCAN also gives moments, small or large, to many metals that have no magnetic order."], "caution": "Some of these results are doubtful; see the notes after them.", "values": {"magnetic_order": "antiferromagnetic", "kind_of_order_is_decided_in_this_method": true, "net_moment_μB_per_formula_unit": 0.0, "site_moments_μB": {"Mn": [3.91, -3.91], "Pt": [0.1, -0.1]}, "with_spin_orbit": {"sizes_of_spin_moments_μB": {"Mn": 3.89}}, "without_it_on_the_same_k_points": {"sizes_of_spin_moments_μB": {"Mn": 3.9}}, "list_of_orders": [{"order": "the ground state's order (spins opposed in 2/3 of the Mn–Mn pairs at 5.13 Å and all at 8.40 Å)", "energy_meV_per_magnetic_atom": -28}, {"order": "spins opposed in 2/3 of the Mn–Mn pairs at 5.13 Å and none at 8.40 Å", "energy_meV_per_magnetic_atom": -28}, {"order": "parallel spins", "energy_meV_per_magnetic_atom": 0}, {"order": "spins opposed in none of the Mn–Mn pairs at 5.13 Å and all at 8.40 Å", "energy_meV_per_magnetic_atom": 22}]}, "structure": {"cell": {"a": 8.403, "b": 5.132, "c": 8.878}, "sites": [["Mn", "2a", 0, 0, 0], ["Pt", "2a", 0, 0, 0.4991], ["Cu", "2b", 0.5, 0, 0.1634], ["Cu", "2b", 0.5, 0, 0.6639], ["Cu", "4c", 0.2538, 0, 0.3276], ["Cu", "4c", 0.2541, 0, 0.8288], ["Cu", "4d", 0, 0.2482, 0.7489], ["Cu", "4e", 0.5, 0.2497, 0.9118], ["Cu", "8f", 0.2583, 0.249, 0.0806]], "relaxed_in": "r²SCAN", "starting_structure": "a calculated one from the Alexandria database"}, "ground_state": {"method": "r²SCAN", "program": "dft", "energy_above_hull_meV_per_atom": 48}, "notes_on_the_results": {"notes": ["By their coarse meshes of k-points, the list's energies can be several meV off.", "Spins are opposed in 2/3 of the Mn–Mn pairs at 5.13 Å. The spins form alternating (102) layers, 3.9 Å apart.", "This is the lowest state found from six collinear starts. The list's distances and energies, per Mn, are from rougher runs with fewer k-points, on the structure relaxed from parallel spins. With the two compared states relaxed and with the full k-points, this state lies 32 meV per Mn below parallel spins. The list leaves out further states, from −14.4 up."]}}